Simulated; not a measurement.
{"formula": "CsCdUI6", "space_group": "P312", "property": "magnetic ordering temperature, exchange couplings and magnons", "method": {"name": "r²SCAN+U (U = 1 eV on uranium) fit to collinear orders' energies, with a classical Monte Carlo", "program": "The DFT code and UppASD 6.0.2", "known_error": "Our tests had too few crystals with such spins to give its error."}, "notes": ["These values belong to the calculated collinear order, which may well not be the real one, and another order would have others.", "The couplings are from the energies of collinear orders, with the relaxed crystal held. 10 runs were made, in cells of up to 36 atoms. The k-meshes have 6 to 12 points.", "The Curie–Weiss temperature is much rougher than an ordering temperature, and can have the wrong sign where couplings compete.", "With the same couplings, quantum spins S would have mean-field and Curie–Weiss temperatures (S + 1)/S times as large as these classical ones.", "With a U the couplings and magnons may still be too strong. Classical spins order too low, which can hide that in the temperature.", "The remaining notes are on the crystal's structure and ground state.", "The ground state's moments on uranium are the spins alone, without the orbital moments that spin–orbit coupling brings. The real moments on uranium, and their order, may be quite different, or they may vanish.", "In our tests on UO₂, CeO₂ and CeF₃, the gap in r²SCAN+U was about 1 to 3 eV too narrow (against the measured gaps in Chen and Kaltsoyannis, J. Phys. Chem. C 126, 11426, 2022; Lukens et al., Chemical Science, 2023; and Itoh et al., Journal of Luminescence, 2009).", "With spin–orbit coupling a gap in r²SCAN+U is usually too narrow, so it needn't be nearer the real one than the gap without.", "r²SCAN+U can choose the wrong magnetic order, or give one to a crystal that really has none."], "caution": "Some of these results are doubtful; see the notes after them.", "values": {"curie_temperature_K": null}, "structure": {"cell": {"a": 7.926, "c": 8.707}, "sites": [["Cs", "1a", 0, 0, 0], ["Cd", "1d", "1/3", "2/3", 0.5], ["U", "1f", "2/3", "1/3", 0.5], ["I", "6l", 0.013, 0.3719, 0.2956]], "relaxed_in": "r²SCAN+U (U = 1 eV on uranium)", "starting_structure": "a calculated one from the Alexandria database"}, "ground_state": {"method": "r²SCAN+U", "program": "dft", "energy_above_hull_meV_per_atom": 31, "magnetic_order": "ferromagnetic", "kind_of_order_is_decided_in_this_method": false}, "notes_on_the_results": {"notes": ["Because of the f moments of U, none of the figures below is given as a value.", "They are fitted to E = −Σ J e·e over pairs of unit vectors, so a positive J favours parallel spins. There are 2 couplings, out to 8.7 Å, which take in those of longer bonds. Of the couplings, 1 is too small to tell from none, and taken as none. The fit misses the energies by 0.00 meV per spin, where those energies span 0.22 meV per spin. The spins are U 3.0 μB, by the orders' net moments. Spin–orbit coupling is left out, and the functional describes the f moments of U badly, so what follows may be far from the truth.", "The chief couplings in meV, each with the first atom's number of such neighbours: U–U +0.06 (6 at 7.93 Å).", "All of one atom's couplings add up to: U +0.33 meV.", "In the model this order is stable against every small turn, so no spiral, canting or other order lies lower.", "In a classical Monte Carlo (UppASD) it orders at 0.62 K, against 1.3 K in mean field. In one direction its order has next to no stiffness, since its layers or chains are hardly coupled or since couplings cancel, and a lone layer or chain of such spins never quite orders. So the Monte Carlo's figure is only an estimate: the temperature at which the order spreads across the finite sample that was simulated, or across one of its layers. Whether and where the real crystal orders would depend on its anisotropy and on quantum fluctuations, which are left out. The Curie–Weiss temperature is +1.3 K for these classical spins.", "Magnons, by UppASD's linear spin-wave theory without anisotropy: their band is 0.33 meV wide, and some spins twist almost freely, at least in one direction, so no stiffness is given for the long waves.", "The remaining notes are on the crystal's structure and ground state.", "The magnetic order is undecided, since the lowest states are too close to rank with confidence. The spins lie 7.9 Å or more apart and hardly couple, so they would be paramagnetic at all but the lowest temperatures."]}, "run_times": {"this_property": ["r²SCAN+U single point, 6 runs (18 atoms, 12 k-points, spin-polarised): 2.3 to 7.3 min each on 4 vCPUs (Intel Xeon), summing to 27 min.", "r²SCAN+U single point, 4 runs (36 atoms, spin-polarised): from 3.2 min (6 k-points) to 7.5 min (9 k-points) on 16 vCPUs (Intel Xeon), summing to 20 min.", "UppASD, classical Heisenberg Monte Carlo temperature scan with the model's ground state and spin waves (1 spin and 3 couplings per cell, supercells of some thousands of spins): 27 s on 16 vCPUs (AMD EPYC).", "Together these used 7.3 vCPU-hours."]}}